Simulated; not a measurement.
{"formula": "KLiNpCl6", "space_group": "P-31c", "property": "refractive index and optical absorption", "method": {"name": "r²SCAN+rVV10 by independent particles, moved to HSE06's gap, without excitons, local fields, phonons or spin–orbit coupling", "program": "dft", "known_error": "We have no test on magnets, and in our tests on 54 other crystals with direct gaps over 1.2 eV, it missed the refractive index measured below the gap by 3% on average."}, "notes": ["In a magnet one shift for all transitions is crude, and those within an ion's own shell, which colour many such crystals, are missing. With Np, spin–orbit coupling could lower the edge by anything from almost nothing to about 1.2 eV, and no value from this spectrum is corrected for that. If p, d or f levels of Np form a band edge, spin–orbit coupling mixes them, which can brighten a weak or forbidden transition, though not one that parity forbids, and can shrink the spread between polarisations. r²SCAN+rVV10 misplaces the f levels of Np, so the transitions from or to them are unreliable.", "Spin–orbit coupling, which is left out, splits a partly filled f shell, and may change the gap and this spectrum markedly.", "The onsets share the error of HSE06's gap. We have no test on such magnets, and in our tests on four magnetic dioxides of actinides HSE06 missed the measured gap by 0.3 eV on average.", "The remaining notes are on the crystal's structure and ground state.", "A partly filled 5f shell has several states in r²SCAN, and a calculation can end in one that is up to 0.1 eV per atom above the lowest, with another gap and another ranking of the magnetic orders.", "The ground state's moments on neptunium are the spins alone, without the orbital moments that spin–orbit coupling brings. The real moments on neptunium, and their order, may be quite different, or they may vanish.", "r²SCAN puts the filled 5f levels of neptunium too high and the empty ones too low, so the real gap may be much wider than r²SCAN's, as it was by 1.5 to 2 eV in our tests of three dioxides.", "With spin–orbit coupling a gap in r²SCAN+rVV10 is usually too narrow, so it needn't be nearer the real one than the gap without.", "r²SCAN+rVV10 can choose the wrong magnetic order, or give one to a crystal that really has none."], "caution": "Some of these results are doubtful; see the notes after them.", "structure": {"cell": {"a": 6.684, "c": 13.372}, "sites": [["K", "2b", 0, 0, 0], ["Li", "2c", "1/3", "2/3", 0.25], ["Np", "2d", "2/3", "1/3", 0.25], ["Cl", "12i", -0.0047, 0.364, 0.6393]], "relaxed_in": "r²SCAN+rVV10", "starting_structure": "a calculated one from the Alexandria database"}, "values": {"refractive_index_at_long_wavelengths": 1.68, "electronic_permittivity": 2.83, "refractive_index_at_589_nm": 1.71, "refractive_index_at_589_nm_by_polarisation": {"across c": 1.72, "along c": 1.69}, "birefringence_at_long_wavelengths": 0.018, "birefringence_at_589_nm": 0.021, "abbe_number": 36, "onset_of_direct_absorption_at_1_per_μm_eV": 3.71, "onset_above_band_gap_eV": 0.02, "onset_of_direct_absorption_at_10_per_μm_eV": 4.92, "direct_absorption_at_589_nm_per_μm": 0, "efficiency_of_an_ideal_solar_cell_0.5_μm_thick_by_direct_absorption_percent": 0.4}, "ground_state": {"method": "r²SCAN+rVV10", "program": "dft", "energy_above_hull_meV_per_atom": 4, "magnetic_order": "ferromagnetic", "kind_of_order_is_decided_in_this_method": false}, "notes_on_the_results": {"notes": ["Every transition is moved up by 1.82 eV, which makes the least direct gap 3.70 eV, as in HSE06. That is also its band gap, to within 0.02 eV.", "The transition across r²SCAN+rVV10's least direct gap, at M, is forbidden or nearly so: its Kane energy 2|p|²/m is under 0.01 eV. The first transition at that point whose mean Kane energy is 1 eV or more lies 3.02 eV higher.", "Some polarisation reaches 1 per μm at 3.70 eV, but from 3.85 to 4.85 eV none does, and only at 4.88 eV do they all. By axis, it is first reached at 3.70 eV across c and 4.86 eV along c. In between, the strongest absorption falls back to 0.00 per μm, at 4.16 eV.", "Up to 11 eV, the mean ε₂, smoothed by 0.1 eV, has 5 peaks, of which the lowest in energy and the most prominent are 0.98 at 5.0 eV, 4.1 at 6.9 eV, 1.3 at 7.9 eV and 2.8 at 9.0 eV.", "A weaker band lies below the main absorption, and the onset at 1 per μm may be either's.", "The remaining notes are on the crystal's structure and ground state.", "The magnetic order is undecided, since the lowest states are too close to rank with confidence."]}, "run_times": {"this_property": ["HSE06 single point with band energies (18 atoms, 18 k-points, bands at 2 k-points, spin-polarised): 95 s on 16 vCPUs (AMD EPYC).", "HSE06 single point with band energies (18 atoms, 18 k-points, bands at 2 k-points, spin-polarised): 2.5 min on 32 vCPUs (Intel Xeon).", "PBEsol+U single point, 7 runs (18 atoms, 12 k-points, spin-polarised): 16 s to 4.9 min each on 4 vCPUs (Intel Xeon), summing to 20 min.", "PBEsol+U search for the lowest filling of the orbitals (18 atoms, 12 k-points, spin-polarised, light settings): 9.0 min on 4 vCPUs (Intel Xeon).", "r²SCAN+rVV10 single point with independent-particle optics, 2 runs (18 atoms, 108 k-points, spin-polarised): 56 s (1 k-point for the optics, 58 empty bands) and 7.4 min (116 empty bands, k·p interpolation between the k-points) on 16 vCPUs.", "Together these used 5.9 vCPU-hours."]}}